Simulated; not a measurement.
{"formula": "Mo3FePtN", "space_group": "P2_13", "property": "Bader charges", "method": {"name": "r²SCAN, with Bader's analysis of the density", "program": "our DFT code", "known_error": "In our tests on over 100 crystals, our DFT code's and VASP's mean charges of an element differed by 0.01 e in the median, and by about 0.3 e at most, in perchlorates, where our DFT code's match a calculation with all the electrons."}, "notes": ["A Bader charge is not an oxidation state: in a salt it's usually smaller, and in an alloy it also counts how the atoms share the space.", "Our own script averages the atoms' charges, and gives any maximum of the density on a bond between two like atoms of a non-metal or metalloid to those atoms.", "Electrons between the atoms, as in an electride, count as an atom's unless the density has a maximum there.", "The values leave out spin–orbit coupling.", "The remaining notes are on the crystal's structure and ground state.", "r²SCAN can give a metal moments that are too large, or that the real one lacks, and can choose the wrong order."], "structure": {"cell": {"a": 6.785}, "sites": [["Mo", "12b", 0.0385, 0.127, 0.8007], ["Fe", "4a", 0.18, 0.18, 0.18], ["Pt", "4a", 0.5656, 0.5656, 0.5656], ["N", "4a", 0.8738, 0.8738, 0.8738]], "relaxed_in": "r²SCAN", "starting_structure": "a calculated one from the Materials Project"}, "values": {"mean_charges_e": {"Mo": 0.86, "Fe": 0.32, "Pt": -1.37, "N": -1.53}, "mean_basin_volumes_Å3": {"Mo": 13.2, "Fe": 10.9, "Pt": 18.9, "N": 8.7}}, "ground_state": {"method": "r²SCAN", "program": "our DFT code", "energy_above_hull_meV_per_atom": 0, "magnetic_order": "ferromagnetic"}, "run_times": {"this_property": ["Our DFT code, r²SCAN single point with Bader charges (24 atoms, 432 k-points, spin-polarised): 2.8 min on 16 vCPUs (Intel Xeon)."]}}